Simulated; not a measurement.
{"formula": "CsTeSe3", "space_group": "P2_1/c", "property": "point defect", "of": {"defect": "As on Se's site", "site": ["Se", "4e", 0.4528, 0.1982, 0.5798]}, "method": {"name": "r²SCAN+rVV10 supercell at one k-point, searched from several starting structures in PBEsol, corrected for its size, and set against HSE06's band edges", "program": "VASP 6.6.1, with our DFT code for the band edges and the permittivity, and pydefect 0.10.1 for the correction", "known_error": "Twenty-four acceptors' levels were 0.26 eV from measured ones on average, and mostly too deep, and localised holes were up to 0.8 eV too deep; formation energies were 0.5 eV off for Schottky and Frenkel pairs, nearly all in halides, and a like calculation of neutral oxygen vacancies was 0.8 eV off."}, "notes": ["Only the nearest neighbours are listed, so longer bonds may be left out.", "The remaining notes are on the crystal's structure and ground state.", "Without spin–orbit coupling, a narrow gap in r²SCAN+rVV10 of a compound of Sb, Te, Hg or Tl can be too wide as well as too narrow."], "caution": "Some of these results are doubtful; see the notes after them.", "values": {"host_band_gap_eV": 1.3, "stable_charges": [0, -1], "further_charges_may_be_stable": true, "transition_levels": [{"charges": "0/-1", "above_valence_band_eV": 0.28, "below_conduction_band_eV": 1.02}], "formation_energy_with_fermi_level_at_valence_band_top_eV": {"+1": 0.96, "0": 0.92, "-1": 1.2}, "formation_energy_with_fermi_level_in_mid_gap_eV": 0.55, "growth_for_these_energies": {"favours_the_defect": "most", "chemical_potentials_from_elements_at_0_K_eV": {"As": -0.32, "Se": -0.12}, "in_equilibrium_with": ["elemental Te", "solid CsAsSe₂ from the Materials Project"]}, "unpaired_electrons": {"0": 1, "-1": 0}}, "structure": {"cell": {"a": 7.44, "b": 6.756, "c": 13.426, "beta": 95.66}, "sites": [["Cs", "4e", 0.1384, 0.1104, 0.3568], ["Te", "4e", 0.3762, 0.5663, 0.6246], ["Se", "4e", 0.1151, 0.5975, 0.4678], ["Se", "4e", 0.3469, 0.0059, 0.7095], ["Se", "4e", 0.4528, 0.1982, 0.5798]], "relaxed_in": "r²SCAN+rVV10", "starting_structure": "a calculated one from the Materials Project"}, "ground_state": {"method": "r²SCAN+rVV10", "program": "our DFT code", "energy_above_hull_meV_per_atom": 0, "magnetic_order": "none"}, "notes_on_the_results": {"notes": ["Charges from +1 to −1 were calculated, in a supercell of 60 atoms whose images lie 10.1 Å apart. There, at one mean-value k-point, away from Γ, VASP relaxed twelve defect structures with PBEsol, and then, with r²SCAN+rVV10, the best at each charge that the defect held. A relaxation stops, often at its first step in the second functional, once it is predicted to gain under 4 meV more in the first or 8 meV in the second, and that gain is counted. One that runs out of steps may have up to 50 meV left. The size correction (after Kumagai and Oba) uses a static permittivity of 8 to 23 by axis. Of three sites it is on the one that is lowest at a charge of −1, by 0.08 and 0.25 eV in PBEsol. Its other charges were started only there, and on another site its levels may differ.", "Aligned by the mean electrostatic potential, HSE06's valence-band top lies 0.18 eV below r²SCAN+rVV10's, and its conduction-band bottom 0.24 eV above r²SCAN+rVV10's, whose gap is 0.89 eV with the supercell's settings. These values leave out spin–orbit coupling, which narrows the ground state's gap by 0.02 eV. Unless it is said below, a deep level stays put while those edges move, so its depth changes by that edge's shift.", "At the level (0/−1) the hole is localised on a single As (one with 1 Se and 1 Te neighbours). Its energy is taken from the orbital that it empties, in the distorted cell with that orbital filled, since r²SCAN would spread it out, and moves with the valence-band top from r²SCAN to HSE06. In our tests holes that spread this far over their neighbours came out 0.2 to 0.3 eV too deep in a cell of the usual size. So this acceptor may really be shallow. It isn't known whether the defect can turn positive, since no starting structure put a second hole into the first one's distortion.", "At a charge of −1, it has 1 Se at 2.43 Å and 1 Te at 2.62 Å, where Se had 1 Se at 2.37 Å and 1 Te at 2.63 Å, and lies 0.3 Å off the site. At a charge of 0 the defect has the localised hole. 40% of its orbital is on one As, with 15% in all on two Se, up to 6.5 Å away. The As's bond to Se, of 2.43 Å, shortens by 0.07 Å, and its bond to Te, of 2.62 Å, hardly changes. Another bond of 2.62 Å, between two Se, shortens by 0.22 Å. Farther out, one Se at 3.01 Å moves most, by 0.34 Å outwards.", "At a charge of +1 it or the atoms near it can rearrange, but the best such structure that was found misses being stable by 0.04 eV where it comes nearest: it has 2 Se at 2.34 to 2.65 Å and 1 Te at 2.64 Å, where Se had 1 Se at 2.37 Å and 1 Te at 2.63 Å, and lies 0.4 Å off the site, and one Se atom has moved 1.0 Å towards the defect's site.", "The following capture's numbers are only for information, and aren't settled, since the carrier is loosely trapped, and in GaN such a one's emission came out 0.8 eV too low. At a charge of 0 the defect can capture an electron from the conduction-band bottom, which frees 1.02 eV. The atoms then move, by 5.1 amu^½ Å in mass-weighted distance, and give 0.22 eV to phonons, so the emission peaks at 0.80 eV. Of that relaxation, 0.09 eV is the correction for the cell's size, mostly for the ions' polarisation beyond it. The motion and its forces are only those within the cell. By the forces that set off that motion, the phonons' mean energy is 18 meV, and so the Huang–Rhys factor is 12. That makes the band 0.15 eV wide at half its height in the cold, and 0.26 eV at 300 K. The two states' parabolas cross 0.72 eV up, which is the classical barrier to capture without light. Any error in HSE06's gap passes into these energies.", "With the Fermi level less than 0.10 eV below the conduction-band bottom its energy is below zero, so it would form until it had pushed the Fermi level back."]}, "run_times": {"this_property": ["Our DFT code, r²SCAN single point (20 atoms, 18 k-points): 13 s on 4 vCPUs (Intel Xeon 6975P-C).", "Our DFT code, r²SCAN single point (20 atoms, 60 k-points): 12 s on 16 vCPUs (AMD EPYC).", "Our DFT code, r²SCAN single point with band energies, 4 runs (20 atoms): from 16 s (18 k-points, bands at 10 k-points) to 97 s (18 k-points, bands at 26 k-points) on 4 vCPUs, summing to 4.0 min.", "Our DFT code, HSE06 single point with band energies (20 atoms, 24 k-points, bands at 3 k-points): 6.1 min on 32 vCPUs (Intel Xeon).", "Our DFT code, r²SCAN DFPT Γ-point phonons, permittivity and Born charges with their ground state (20 atoms, 36 k-points, further k-points of its own for the field's response): 4.0 min on 16 vCPUs (AMD EPYC).", "pydefect, finite-size charge corrections, 20 runs: 2 to 8 s each on 4 vCPUs (AMD EPYC), summing to 64 s.", "Its runs, timed or not, include those on the perfect crystal, and any on an element, but not those behind its hull of competing phases."]}}